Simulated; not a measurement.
{"formula": "MnI2·2H2O", "space_group": "C2/m", "property": "orbital make-up of the electronic states", "method": {"name": "r²SCAN+U+rVV10 (U = 1.7 eV on Mn), with Löwdin's projections of the states", "program": "our DFT code", "known_error": "In our tests on eleven compounds of Cr to Ni, VASP's U, which acts on other orbitals than our DFT code's, gave the d states 1 to 9 points more of the valence edge, in one made the lowest empty state another band's, and moved the d states' centre up by up to 0.4 eV and the anion's p down by up to 0.6 in the five where those were compared, while another choice of orbitals often changes a share by 10 to 60% of itself."}, "notes": ["Our DFT code projects the states on free atoms' orbitals, made orthogonal by Löwdin's method, and our own script averages over energy, so counts and shares are approximate.", "A shell's centre is the mean energy of the middle 80% of its filled states, over all its element's atoms, and its marks are the means around their 10% and 90% points. Its count includes its share of the bonds, so a formally empty shell has one too.", "What a shell has below the lowest energy that is counted, as in the 2s bands of N, O and F, is left out, so its count can be short.", "Energies are from the valence-band top, and states are counted down to −12 eV. A shell may have gaps between its marks, so its centre is a mean and needn't be a level. Weight in a distant band can pull a mark far out, and the centre too.", "The U lowers the filled states of the shell that it acts on and raises the empty ones, so these figures depend on its size.", "The shares of the highest filled and the lowest empty state are means over any states that are degenerate with them. Those within 0.3 eV can differ, since a flatter band nearby can outweigh that state.", "The rest of the states lies in shells that aren't named, such as most elements' outer s, or in no orbital, as between the atoms. Most metals' empty p shells aren't projected on, so their neighbours' counts and shares take in part of that weight.", "These states are calculated without spin–orbit coupling, which would split I 5p.", "The remaining notes are on the crystal's structure and ground state.", "In our tests on oxides of divalent Mn or Ni, the gap in r²SCAN with a U was mostly too narrow, by up to 1.8 eV.", "r²SCAN+U+rVV10 can choose the wrong magnetic order, or give one to a crystal that really has none."], "values": {"filled_shells": {"Mn 3d": {"electrons_per_atom": 5.2, "centre_eV": -3.36, "lower_mark_eV": -4.7, "upper_mark_eV": -1.3}, "O 2p": {"electrons_per_atom": 5.1, "centre_eV": -5.94, "lower_mark_eV": -9.1, "upper_mark_eV": -2.7}, "H 1s": {"electrons_per_atom": 0.4, "centre_eV": -8.59, "lower_mark_eV": -9.5, "upper_mark_eV": -4.0}, "I 5p": {"electrons_per_atom": 5.6, "centre_eV": -1.6, "lower_mark_eV": -3.2, "upper_mark_eV": -0.7}}, "shares_within_0.3_eV_of_the_valence_band_top_percent": {"I 5p": 84, "Mn 3d": 13, "O 2p": 1, "H 1s": 1, "the rest": 1}, "shares_within_0.3_eV_of_the_conduction_band_bottom_percent": {"Mn 3d": 85, "H 1s": 2, "I 5p": 1, "the rest": 12}, "shares_of_the_highest_filled_state_percent": {"I 5p": 85, "Mn 3d": 13, "O 2p": 1, "the rest": 1}, "shares_of_the_lowest_empty_state_percent": {"Mn 3d": 55, "H 1s": 6, "I 5p": 2, "the rest": 36}}, "structure": {"cell": {"a": 8.277, "b": 9.187, "c": 4.163, "beta": 98.49}, "sites": [["Mn", "2a", 0, 0, 0], ["O", "4g", 0, 0.2302, 0], ["H", "8j", 0.0741, 0.293, 0.1414], ["I", "4i", 0.2522, 0, 0.5614]], "relaxed_in": "r²SCAN+U+rVV10 (U = 1.7 eV on Mn)", "starting_structure": "a calculated one, made by putting other elements into a structure from the Materials Project or the Crystallography Open Database and relaxing it with the learned potential PET-OMat"}, "ground_state": {"method": "r²SCAN+U+rVV10", "program": "our DFT code", "energy_above_hull_meV_per_atom": 0, "magnetic_order": "antiferromagnetic"}, "run_times": {"this_property": ["Our DFT code, r²SCAN+U+rVV10 single point with density of states (18 atoms, 48 k-points, 567-point k-mesh for the density of states, spin-polarised): 35 s on 16 vCPUs (AMD EPYC)."]}}